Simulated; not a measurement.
{"layers_of": "NO", "formula": "NO", "series": "Only the coverage changes.", "face": "NiSi(111)", "about": "Part of a network of reactions for the thermal atomic layer deposition of NiSi on itself. The slab was cut from the crystal at rev-vdW-DF2's lattice (a = 5.156, b = 3.364, c = 5.600 Å), and is 8.2 Å thick, with its lowest 57% of atoms held and Ni and Si outermost. In rev-vdW-DF2 it had the lowest surface energy, by only 1 to 3%, of 39 endings of 9 low-index faces that aren't polar, each in its smallest cell, at chemical potentials midway between those of the film's equilibria with its two neighbouring solids. In rev-vdW-DF2's tests of this slab with Cl, CO and an adatom, a finer k-mesh than the energies' moved an energy of adsorption by up to 0.01 eV (0.8%), a wider cell (where the site was the same) by 0.009 eV (0.7%), and more held layers by 0.03 eV (2.3%), where the percentages are of those energies' mean size.", "method": "Plane-wave PAW DFT in our DFT code. rev-vdW-DF2 made the structures and vibrations, from starts that learned potentials proposed, and r²SCAN+rVV10, optB88-vdW and RPBE are single points on those structures. optB88-vdW is close kin to rev-vdW-DF2, so their agreement shows little. RPBE has no dispersion, so it binds large fragments too weakly, to the slab and to each other. A star marks what is adsorbed. Energies are electronic, with no zero-point energy unless they say so. PET-MAD ran with D3 dispersion. The slab is Ni42Si48, with its lowest 51 atoms held, in a cell of 1.16 nm² by 25 Å, with a dipole correction. Its k-mesh is 2×2 shifted for structures and 3×3 shifted for energies, which are extrapolated from a Gaussian smearing of 0.2 eV. Each energy had a search for lower electronic states. rev-vdW-DF2's also tested for a magnet, and the other methods have spin only where it found one. Each layer is the lowest that was found with every copy whole and touching the slab, and with no atom of the slab over about 1.8 Å from its site. It has to repeat with the cell, so an order that doesn't fit is missed. Copies may not come within bonding distance, of about 1.25 single bonds, except by metal, Si or B atoms, or as bare P. Nothing here tests a layer against breaking up, or against a compound of the film.", "known_errors": ["Against 9 binding energies of H, O and small molecules on Ru, Rh and Ir, derived from measurements, the mean absolute error was 0.33 eV (29% of the mean size) in rev-vdW-DF2, 0.49 (43%) in r²SCAN+rVV10, 0.33 (29%) in optB88-vdW and 0.29 (25%) in RPBE. In rev-vdW-DF2, all of them were too strong. RPBE's error is mostly that of NH₃ and two alkanes, which it binds too weakly or not at all. In rev-vdW-DF2, 7 differences between them of over 0.2 eV (0.61 on average) were 25% off, and 100% had the right sign. So rev-vdW-DF2 missed our pass mark (0.2 eV and 25%, with differences under 50% off and 85% right in sign). Trends between faces are barely tested. No measured case had a halogen, a precursor or a large ligand, or was on Mo or a compound.", "Against the 7 densest layers seen in vacuum on Ru and Rh, the mean absolute error was 0.10 of a layer (17% of the mean size) in rev-vdW-DF2, 0.14 (23%) in r²SCAN+rVV10, 0.10 (17%) in optB88-vdW and 0.08 (14%) in RPBE. Ours end where one more molecule binds by under 30 kT, partly at assumed temperatures, and Cl's and Br's were 56% and 31% too dense in rev-vdW-DF2, though slow sticking may limit the measured ones. Against 2 measured falls of binding with coverage on Ru, the mean absolute error was 0.18 eV (41% of the mean size) in rev-vdW-DF2, 0.15 (34%) in r²SCAN+rVV10, 0.18 (40%) in optB88-vdW and 0.07 (16%) in RPBE. So rev-vdW-DF2 met our pass mark (20% in the layers, and 0.2 eV and 50% in the falls). No measured case was of a large ligand, or on Mo or a compound.", "For 42 random fragments and faces, a search twice as long from another seed differed by 0.010 eV a copy on average over 216 counts (4% of their mean change with coverage), and 0.24 at worst, where no atom of the slab had moved by over 0.8 Å. Where one had, it was 0.037 eV a copy on average over 69 counts (11% of their mean change with coverage), and 0.23 at worst.", "In 54 random cases with no spin in the narrower cells, VASP's r²SCAN+rVV10 gave the changes in a copy's mean energy with coverage within 0.011 eV of this program's on average (2.4% of their mean size), and 0.05 eV at worst."], "search": "At each count the learned potential PET-MAD began 80 to 112 relaxations, of ordered and random arrangements and of changes to the lowest. Another learned potential also ranked the lowest, with short anneals. DFT relaxed up to 5 of each count, and a lower one may exist.", "reaction": "NO(g) → NO*", "how_to_read": "A further copy's energy is the mean for those added since the row before. Structures have z from the clean slab's highest atom. Only the last listed copy vibrates, with everything else still, and it needn't be a typical one.", "clean_face_in_rev-vdW-DF2": {"sides_Å": [[12.21, 0.0], [-3.64, 9.48]], "repeats_of_its_smallest_cell": 3, "work_function_eV": 4.92, "highest_atoms_Å": "Ni -0.80 9.46 -1.69; Ni 4.48 6.30 -1.69; Ni 9.76 3.14 -1.69; Ni 3.29 2.61 -1.37; Ni 4.93 8.94 -1.37; Ni -2.00 5.78 -1.37; Si 1.27 3.45 -0.60; Si 6.56 0.29 -0.60; Si 8.20 6.61 -0.60; Ni 5.72 2.53 -0.51; Ni 7.36 8.85 -0.51; Ni 0.44 5.69 -0.52; Si 0.93 0.04 -0.30; Si 2.57 6.36 -0.30; Si 7.86 3.20 -0.30; Si 4.21 4.40 -0.20; Si 9.50 1.24 -0.20; Si -1.07 7.57 -0.20; Ni 1.14 8.19 -0.25; Ni 6.43 5.03 -0.25; Ni -0.50 1.86 -0.25; Si 4.20 0.91 0.00; Si 5.84 7.23 0.00; Si -1.08 4.07 0.00"}, "layers": [{"copies": 1, "per_nm²": 0.9, "each_further_copy_eV": {"rev-vdW-DF2": -2.82, "r²SCAN+rVV10": -2.98, "optB88-vdW": -2.85, "RPBE": -1.91, "range": "1.07 eV, 41% of their mean size (0.16 eV without RPBE)", "signs": "agree"}, "in_rev-vdW-DF2": {"copies_by_their_bonds": {"N to 2 Si; O to 1 Ni and 1 Si": 1}, "bonds_to_the_slab_Å": {"N–Si": "1.79 to 1.80", "O–Ni": "2.14", "O–Si": "1.78"}, "mean_bader_charge_e": -2.23, "work_function_eV": 5.04, "largest_move_of_a_slab_atom_Å": 0.39, "the_last_copy's_wavenumbers_cm-1": "269 340 414 467 651 716", "structure_Å": "N 2.95 5.16 0.60; O 1.63 4.47 0.70"}}, {"copies": 4, "per_nm²": 3.5, "mean_of_all_copies_eV": {"rev-vdW-DF2": -2.78, "r²SCAN+rVV10": -2.95, "optB88-vdW": -2.84, "RPBE": -1.97}, "in_rev-vdW-DF2": {"copies_by_their_bonds": {"N to 2 Si; O to 1 Si": 3, "N to 2 Si; O to 1 Ni and 1 Si": 1}, "bonds_to_the_slab_Å": {"N–Si": "1.75 to 1.82", "O–Ni": "2.12", "O–Si": "1.70 to 1.77"}, "to_the_nearest_other_copy_Å": "2.82 to 3.05", "mean_bader_charge_e": -2.21, "work_function_eV": 5.8, "largest_move_of_a_slab_atom_Å": 1.15, "the_last_copy_is_bonded": "N to 2 Si; O to 1 Si", "the_last_copy's_wavenumbers_cm-1": "231 346 436 582 649 693", "structure_Å": "N 3.45 7.47 1.12; O 4.86 7.19 1.45; N 8.28 1.71 0.76; O 7.28 0.80 1.20; N -2.32 8.27 0.61; O -3.65 7.58 0.69; N 8.76 4.56 1.05; O 10.15 4.27 1.43"}}, {"copies": 5, "per_nm²": 4.3, "mean_of_all_copies_eV": {"rev-vdW-DF2": -2.74, "r²SCAN+rVV10": -2.92, "optB88-vdW": -2.79, "RPBE": -1.89}, "in_rev-vdW-DF2": {"copies_by_their_bonds": {"N to 2 Si; O to 1 Ni and 1 Si": 3, "N to 2 Si; O to 1 Si": 2}, "bonds_to_the_slab_Å": {"N–Si": "1.77 to 1.81", "O–Ni": "2.11 to 2.15", "O–Si": "1.70 to 1.76"}, "to_the_nearest_other_copy_Å": "2.87 to 3.00", "mean_bader_charge_e": -2.22, "work_function_eV": 5.88, "largest_move_of_a_slab_atom_Å": 0.85, "the_last_copy_is_bonded": "N to 2 Si; O to 1 Ni and 1 Si", "the_last_copy's_wavenumbers_cm-1": "262 364 421 508 718 745", "structure_Å": "N 3.51 7.78 1.04; O 4.88 7.47 1.42; N 8.22 1.85 0.72; O 6.88 1.22 0.68; N -2.34 8.31 0.64; O -3.69 7.64 0.71; N 8.78 4.67 1.09; O 10.16 4.36 1.46; N 2.93 4.99 0.71; O 1.59 4.35 0.72"}}, {"copies": 6, "per_nm²": 5.2, "mean_of_all_copies_eV": {"rev-vdW-DF2": -2.53, "r²SCAN+rVV10": -2.7, "optB88-vdW": -2.59, "RPBE": -1.69}, "in_rev-vdW-DF2": {"copies_by_their_bonds": {"N to 2 Si; O to 1 Si": 2, "N to 2 Si; O to 1 Ni and 1 Si": 2, "N to 1 Ni and 1 Si; O to 1 Si": 1, "N to 3 Si; O to 1 Si": 1}, "bonds_to_the_slab_Å": {"N–Ni": "1.80", "N–Si": "1.74 to 2.25", "O–Ni": "2.08 to 2.12", "O–Si": "1.70 to 1.77"}, "to_the_nearest_other_copy_Å": "2.63 to 2.96", "mean_bader_charge_e": -2.16, "work_function_eV": 6.02, "largest_move_of_a_slab_atom_Å": 0.97, "the_last_copy_is_bonded": "N to 3 Si; O to 1 Si", "the_last_copy's_wavenumbers_cm-1": "233 252 404 586 762 837", "structure_Å": "N 3.54 7.73 1.14; O 4.92 7.36 1.43; N 8.24 1.76 0.69; O 6.90 1.15 0.64; N -2.31 8.21 0.69; O -3.66 7.55 0.71; N 8.92 4.59 1.09; O 10.30 4.34 1.43; N 0.76 1.63 0.68; O 1.65 2.58 1.13; N 2.74 4.97 1.01; O 4.07 4.47 1.39"}}, {"copies": 7, "per_nm²": 6.0, "mean_of_all_copies_eV": {"rev-vdW-DF2": -2.34, "r²SCAN+rVV10": -2.47, "optB88-vdW": -2.39, "RPBE": -1.53}, "in_rev-vdW-DF2": {"copies_by_their_bonds": {"N to 2 Si; O to 1 Ni and 1 Si": 2, "N to 2 Si; O to 1 Si": 2, "N to 1 Ni and 1 Si": 1, "N to 1 Ni and 1 Si; O to 1 Si": 1, "N to 3 Si; O to 1 Si": 1}, "bonds_to_the_slab_Å": {"N–Ni": "1.80 to 1.94", "N–Si": "1.73 to 2.28", "O–Ni": "2.07 to 2.12", "O–Si": "1.70 to 1.77"}, "to_the_nearest_other_copy_Å": "2.63 to 3.00", "mean_bader_charge_e": -1.96, "work_function_eV": 6.13, "largest_move_of_a_slab_atom_Å": 0.96, "the_last_copy_is_bonded": "N to 3 Si; O to 1 Si", "the_last_copy's_wavenumbers_cm-1": "243 256 420 588 760 842", "structure_Å": "N -2.31 8.19 0.69; O -3.66 7.53 0.71; N 0.57 9.45 1.34; O 0.76 9.46 2.53; N 8.91 4.58 1.08; O 10.30 4.33 1.42; N 8.22 1.74 0.67; O 6.88 1.13 0.60; N 3.53 7.72 1.09; O 4.90 7.36 1.41; N 0.74 1.61 0.71; O 1.61 2.57 1.19; N 2.72 4.96 1.07; O 4.06 4.47 1.41"}}, {"copies": 8, "per_nm²": 6.9, "mean_of_all_copies_eV": {"rev-vdW-DF2": -2.26, "r²SCAN+rVV10": -2.39, "optB88-vdW": -2.32, "RPBE": -1.43}, "in_rev-vdW-DF2": {"copies_by_their_bonds": {"N to 2 Si; O to 1 Si": 4, "N to 2 Si; O to 1 Ni and 1 Si": 1, "N to 1 Ni and 2 Si; O to 1 Si": 1, "N to 2 Ni and 1 Si; O to 1 Ni and 1 Si": 1, "N to 1 Ni and 2 Si; O to 1 Ni": 1}, "bonds_to_the_slab_Å": {"N–Ni": "1.92 to 2.01", "N–Si": "1.74 to 1.86", "O–Ni": "1.90 to 2.07", "O–Si": "1.69 to 1.80"}, "to_the_nearest_other_copy_Å": "2.55 to 2.81", "mean_bader_charge_e": -2.07, "work_function_eV": 6.4, "largest_move_of_a_slab_atom_Å": 1.31, "the_last_copy_is_bonded": "N to 1 Ni and 2 Si; O to 1 Ni", "the_last_copy's_wavenumbers_cm-1": "270 294 393 498 734 895", "structure_Å": "N 2.62 1.05 1.26; O 2.15 2.36 1.72; N -2.31 8.10 0.71; O -3.67 7.55 0.63; N 8.78 4.60 0.98; O 10.15 4.41 1.43; N 0.68 4.51 0.81; O 1.28 5.44 1.84; N 8.62 1.77 0.78; O 7.71 0.90 1.45; N 3.38 7.59 1.32; O 4.75 7.14 1.44; N 5.03 4.02 0.64; O 5.05 2.68 1.20; N 1.63 9.54 0.76; O 1.03 8.55 1.54"}}, {"copies": 10, "per_nm²": 8.6, "mean_of_all_copies_eV": {"rev-vdW-DF2": -2.02, "r²SCAN+rVV10": -2.12, "optB88-vdW": -2.05, "RPBE": -1.23}, "in_rev-vdW-DF2": {"copies_by_their_bonds": {"N to 2 Si; O to 1 Si": 4, "N to 1 Ni": 2, "N to 1 Ni and 2 Si; O to 1 Si": 1, "N to 2 Si; O to 1 Ni and 1 Si": 1, "N to 2 Ni and 1 Si; O to 1 Ni": 1, "N to 1 Ni and 2 Si; O to 1 Ni": 1}, "bonds_to_the_slab_Å": {"N–Ni": "1.87 to 2.02", "N–Si": "1.75 to 1.88", "O–Ni": "1.92 to 2.07", "O–Si": "1.69 to 1.73"}, "to_the_nearest_other_copy_Å": "1.86 to 2.87", "mean_bader_charge_e": -1.61, "work_function_eV": 6.27, "largest_move_of_a_slab_atom_Å": 1.43, "the_last_copy_is_bonded": "N to 1 Ni", "the_last_copy's_wavenumbers_cm-1": "75 150 251 287 581 1675", "structure_Å": "N 8.57 1.74 0.87; O 7.71 0.83 1.54; N 0.69 4.40 0.78; O 1.32 5.32 1.81; N 9.89 8.13 0.60; O 8.58 7.45 0.62; N 11.33 1.72 1.67; O 11.51 2.24 2.70; N 8.73 4.57 0.94; O 10.10 4.41 1.40; N 3.40 7.51 1.38; O 4.78 7.08 1.49; N 1.84 1.53 1.04; O 3.21 1.31 1.41; N 5.09 3.90 0.74; O 5.81 4.54 1.60; N 1.71 9.44 0.77; O 1.06 8.47 1.52; N 7.17 9.41 1.73; O 7.18 8.89 2.78"}}, {"copies": 12, "per_nm²": 10.4, "mean_of_all_copies_eV": {"rev-vdW-DF2": -1.83, "r²SCAN+rVV10": -1.88, "optB88-vdW": -1.88, "RPBE": -1.11}, "in_rev-vdW-DF2": {"copies_by_their_bonds": {"N to 1 Ni and 1 Si": 3, "N to 1 Ni": 3, "N to 1 Ni and 2 Si; O to 1 Si": 2, "N to 2 Si; O to 1 Ni and 1 Si": 2, "N to 2 Si; O to 1 Si": 1, "N to 3 Si; O to 1 Si": 1}, "bonds_to_the_slab_Å": {"N–Ni": "1.68 to 1.99", "N–Si": "1.76 to 1.92", "O–Ni": "2.10 to 2.21", "O–Si": "1.67 to 1.74"}, "to_the_nearest_other_copy_Å": "2.53 to 3.12", "mean_bader_charge_e": -1.36, "work_function_eV": 5.58, "largest_move_of_a_slab_atom_Å": 1.6, "the_last_copy_is_bonded": "N to 1 Ni", "the_last_copy's_wavenumbers_cm-1": "77 93 269 305 446 1764", "structure_Å": "N 8.19 1.94 0.69; O 7.26 0.91 1.16; N 5.76 6.43 1.63; O 6.35 6.52 2.68; N 7.85 4.81 0.32; O 8.87 4.70 1.36; N 2.45 8.09 0.47; O 3.57 7.67 1.35; N 2.53 5.20 0.51; O 1.34 4.30 0.65; N 3.96 -0.75 2.87; O 3.67 -0.13 3.79; N -0.32 5.85 2.33; O 0.23 5.28 3.18; N 4.97 3.29 0.84; O 4.89 3.13 2.04; N -2.61 8.26 0.66; O -3.92 7.58 0.44; N 11.09 3.05 1.36; O 11.17 2.92 2.57; N 2.23 1.50 0.87; O 1.51 1.08 2.21; N 10.11 -0.24 2.32; O 9.63 0.48 3.09"}}, {"copies": 15, "per_nm²": 13.0, "mean_of_all_copies_eV": {"rev-vdW-DF2": -1.42, "r²SCAN+rVV10": -1.44, "optB88-vdW": -1.45, "RPBE": -0.69}, "in_rev-vdW-DF2": {"copies_by_their_bonds": {"N to 1 Ni and 1 Si": 3, "N to 1 Ni and 2 Si; O to 1 Si": 3, "N to 1 Si": 3, "N to 2 Si; O to 1 Ni and 1 Si": 2, "N to 2 Ni": 1, "N to 2 Ni and 1 Si": 1, "N to 1 Ni and 1 Si; O to 1 Si": 1, "N to 1 Ni": 1}, "bonds_to_the_slab_Å": {"N–Ni": "1.73 to 2.09", "N–Si": "1.74 to 2.06", "O–Ni": "2.08 to 2.15", "O–Si": "1.68 to 1.73"}, "to_the_nearest_other_copy_Å": "2.32 to 2.79", "mean_bader_charge_e": -1.17, "work_function_eV": 5.69, "moment_of_the_cell_μB": 0.17, "largest_move_of_a_slab_atom_Å": 1.57, "the_last_copy_is_bonded": "N to 1 Ni and 2 Si; O to 1 Si", "the_last_copy's_wavenumbers_cm-1": "271 365 466 559 722 812", "structure_Å": "N -0.16 5.24 2.05; O 0.60 5.02 2.95; N 3.60 8.49 -0.11; O 3.89 8.27 1.29; N 4.24 2.97 1.98; O 4.84 2.85 3.00; N -0.44 0.94 1.52; O 0.15 0.95 2.55; N 6.65 4.32 0.89; O 6.91 4.25 2.10; N -1.50 3.22 2.90; O -0.59 3.00 3.64; N 4.80 6.63 3.15; O 5.47 6.57 4.13; N 8.96 5.01 -0.12; O 9.46 4.86 1.24; N 3.11 0.88 2.50; O 3.72 0.83 3.52; N 6.36 8.42 2.43; O 6.85 8.33 3.53; N 8.10 2.08 0.47; O 6.70 1.55 0.65; N -2.47 8.43 0.42; O -3.76 7.74 0.57; N 1.97 6.16 0.58; O 2.88 5.11 0.95; N 1.18 8.28 1.75; O 1.39 8.28 2.88; N 2.14 1.79 0.08; O 1.53 2.96 0.69"}}], "denser_layers": "With 16 copies PET-MAD's relaxations left no such layer: two copies came within bonding distance (55 starts); a copy broke up (7 starts); one of the slab's atoms left its site (2 starts). DFT didn't try that count. So the last row is where the search ended, and a real layer may saturate before or after it.", "unevenness": "In rev-vdW-DF2 these counts lie above patches of a thinner and a denser layer: 7 (0.23 eV a cell). Either the copies gather into islands, or the denser layer rebuilds the face, or the cell or the search missed a lower arrangement.", "lower_structures": ["In rev-vdW-DF2, with 12 in the cell, a start in which a copy broke up ended 5.70 eV a cell lower, so that layer is at best metastable.", "In rev-vdW-DF2, with 15 in the cell, a start in which one of the slab's atoms left its site ended 0.26 eV a cell lower, so that layer is at best metastable."], "doubts": ["Some of these results are doubtful; see the notes after them."], "notes_on_the_results": {"doubts": ["The layer of 15 had the program's warning on its electronic state: unconfirmed state.", "With 4, 5, 6, 7, 8, 10, 12, 15 in the cell, atoms of the slab move by up to 1.6 Å, which the listed structures don't show. So those energies include a lifting of atoms or a rebuilding of the face, which wasn't searched for itself. They can lie several eV a cell above the lowest, so no further copy's energy is listed between such a row and the next."]}, "run_times": ["a search for a fragment's layers with the learned potential PET-MAD (126 atoms): 5,597 s on 16 vCPUs (Intel Xeon).", "anneals by molecular dynamics, and relaxations with a learned potential, and not DFT, 9 runs (92 to 120 atoms): 102 to 143 s each on one shared H100.", "relaxations with a learned potential, and not DFT, 9 runs (92 to 120 atoms): 1 to 7 s each on one shared H100.", "rev-vdW-DF2 relaxation of a slab in our DFT code, 39 runs (90 to 120 atoms): 40 to 720 s each on 16 vCPUs (AMD EPYC).", "rev-vdW-DF2 single point on a slab in our DFT code, with a search for lower electronic states, 11 runs (90 to 120 atoms): 27 to 1,188 s each on 16 vCPUs (AMD EPYC).", "r²SCAN+rVV10 single point on a slab in our DFT code, with a search for lower electronic states, 9 runs (90 to 114 atoms): 126 to 244 s each on 16 vCPUs (AMD EPYC).", "optB88-vdW single point on a slab in our DFT code, with a search for lower electronic states, 9 runs (90 to 114 atoms): 44 to 94 s each on 16 vCPUs (AMD EPYC).", "RPBE single point on a slab in our DFT code, with a search for lower electronic states, 9 runs (90 to 114 atoms): 29 to 85 s each on 16 vCPUs (AMD EPYC).", "rev-vdW-DF2 force constants of an adsorbate by finite differences in our DFT code, 9 runs (92 to 120 atoms): 212 to 361 s each on 16 vCPUs (AMD EPYC).", "r²SCAN+rVV10 single point on a slab in our DFT code, with a search for lower electronic states (120 atoms): 1,257 s on 32 vCPUs (AMD EPYC).", "optB88-vdW single point on a slab in our DFT code, with a search for lower electronic states (120 atoms): 336 s on 32 vCPUs (AMD EPYC).", "RPBE single point on a slab in our DFT code, with a search for lower electronic states (120 atoms): 254 s on 32 vCPUs (AMD EPYC)."]}